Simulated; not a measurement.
{"formula": "C4H5IN4O2", "space_group": "P-1", "property": "electric field gradients and quadrupole couplings", "method": {"name": "r²SCAN+rVV10", "program": "dft", "known_error": "In our tests on 74 crystals, 83 quadrupole couplings of various elements lay typically 10% from the measured ones, and within 25% four times in five, though small ones can be far off."}, "notes": ["The gradients are for atoms at rest. Vzz is the tensor's principal value of largest size. A coupling is the size of eQVzz/h, for the isotope's tabulated quadrupole moment Q (Stone, IAEA, INDC(NDS)-0833, 2021). A site's number counts its element's sites in the structure's order.", "Spin–orbit coupling is left out, which can move the gradients at and beside I. In our tests it moved some heavy elements' by next to nothing, and Bi's in Bi₂Se₃ by over half.", "Our tests had no ²H, and no ¹⁴N in a molecule. Where water or a CH₃, NH₃ or NH₄ group turns, a measured coupling is an average, and can be far smaller.", "The remaining notes are on the crystal's structure and ground state.", "In a crystal of molecules, the gap in r²SCAN+rVV10 was typically 35 to 45% narrower than by G₀W₀ in our tests.", "With spin–orbit coupling a gap in r²SCAN+rVV10 is usually too narrow, so it needn't be nearer the real one than the gap without."], "caution": "Some of these results are doubtful; see the notes after them.", "structure": {"cell": {"a": 6.712, "b": 7.171, "c": 8.479, "alpha": 76.99, "beta": 67.36, "gamma": 82.27}, "sites": [["C", "2i", 0.0425, 0.2854, 0.4292], ["C", "2i", 0.2342, 0.2159, 0.4842], ["C", "2i", 0.336, 0.8953, 0.8974], ["C", "2i", 0.4353, 0.7566, 0.7963], ["H", "2i", -0.0083, 0.1704, 0.3907], ["H", "2i", 0.0921, 0.6711, 0.461], ["H", "2i", 0.0826, 0.4064, 0.3202], ["H", "2i", 0.1938, 0.0964, 0.5941], ["H", "2i", 0.2939, 0.3286, 0.5191], ["O", "2i", 0.0934, 0.7193, 0.1331], ["O", "2i", 0.1058, 0.0224, 0.1283], ["N", "2i", 0.1672, 0.8776, 0.0637], ["N", "2i", 0.4126, 0.145, 0.3426], ["N", "2i", 0.4195, 0.9599, 0.3291], ["N", "2i", 0.4272, 0.0643, 0.8163], ["I", "2i", 0.3871, 0.4718, 0.8218]], "relaxed_in": "r²SCAN+rVV10", "starting_structure": "a measured one from the Crystallography Open Database"}, "values": {"sites": {"C1": {"Vzz_1e21_V_per_m2": 1.26, "asymmetry": 0.04}, "C2": {"Vzz_1e21_V_per_m2": 4.23, "asymmetry": 0.18}, "C3": {"Vzz_1e21_V_per_m2": 1.76, "asymmetry": 0.34}, "C4": {"Vzz_1e21_V_per_m2": -1.45, "asymmetry": 0.12}, "H1": {"Vzz_1e21_V_per_m2": 2.82, "asymmetry": 0.04, "isotope": "2H", "quadrupole_coupling_size_MHz": 0.195, "highest_NQR_line_MHz": 0.148}, "H2": {"Vzz_1e21_V_per_m2": 2.82, "asymmetry": 0.03, "isotope": "2H", "quadrupole_coupling_size_MHz": 0.195, "highest_NQR_line_MHz": 0.147}, "H3": {"Vzz_1e21_V_per_m2": 2.75, "asymmetry": 0.04, "isotope": "2H", "quadrupole_coupling_size_MHz": 0.19, "highest_NQR_line_MHz": 0.144}, "H4": {"Vzz_1e21_V_per_m2": 2.7, "asymmetry": 0.06, "isotope": "2H", "quadrupole_coupling_size_MHz": 0.187, "highest_NQR_line_MHz": 0.143}, "H5": {"Vzz_1e21_V_per_m2": 2.7, "asymmetry": 0.07, "isotope": "2H", "quadrupole_coupling_size_MHz": 0.187, "highest_NQR_line_MHz": 0.143}, "O1": {"Vzz_1e21_V_per_m2": -22.2, "asymmetry": 0.69, "isotope": "17O", "quadrupole_coupling_size_MHz": 13.7, "highest_NQR_line_MHz": 3.82}, "O2": {"Vzz_1e21_V_per_m2": -21.9, "asymmetry": 0.74, "isotope": "17O", "quadrupole_coupling_size_MHz": 13.5, "highest_NQR_line_MHz": 3.74}, "N1": {"Vzz_1e21_V_per_m2": -1.57, "asymmetry": 0.48, "isotope": "14N", "quadrupole_coupling_size_MHz": 0.777, "highest_NQR_line_MHz": 0.677}, "N2": {"Vzz_1e21_V_per_m2": -4.81, "asymmetry": 0.81, "isotope": "14N", "quadrupole_coupling_size_MHz": 2.38, "highest_NQR_line_MHz": 2.26}, "N3": {"Vzz_1e21_V_per_m2": -8.51, "asymmetry": 0.81, "isotope": "14N", "quadrupole_coupling_size_MHz": 4.21, "highest_NQR_line_MHz": 4.01}, "N4": {"Vzz_1e21_V_per_m2": -8.55, "asymmetry": 0.23, "isotope": "14N", "quadrupole_coupling_size_MHz": 4.23, "highest_NQR_line_MHz": 3.42}, "I": {"Vzz_1e21_V_per_m2": 137, "asymmetry": 0.14, "Vzz_axis": "towards a neighbouring C", "isotope": "127I", "quadrupole_coupling_size_MHz": 2277, "highest_NQR_line_MHz": 681}}}, "ground_state": {"method": "r²SCAN+rVV10", "program": "dft", "energy_above_hull_meV_per_atom": 515, "magnetic_order": "none"}, "notes_on_the_results": {"notes": ["By Löwdin's projections, I's p orbital along the axis of Vzz holds 0.94 electrons, and the two across it 1.91 each on average. These counts move charge from anions to cations, so they compare only between sites with like neighbours, and to about 0.03 electron. In our tests such counts followed large changes of a gradient, but not always those of about 10%.", "Where the asymmetry is near 1, Vzz's sign and axis say little.", "The remaining notes are on the crystal's structure and ground state.", "Its volume ends 5% smaller than in the measured structure from which it began. The calculation leaves out thermal and zero-point expansion."]}, "run_times": {"this_property": ["r²SCAN+rVV10 single point with electric field gradients (32 atoms, 112 k-points): 20 s on 16 vCPUs (AMD EPYC).", "r²SCAN+rVV10 single point (32 atoms, 112 k-points): 30 s on 16 vCPUs (AMD EPYC).", "Together these used 13 vCPU-minutes."]}}